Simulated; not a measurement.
{"formula": "TlCr3O8", "space_group": "P-3", "property": "band gap", "method": {"name": "HSE06, without phonons or spin–orbit coupling, but for the values that name the coupling", "program": "dft", "known_error": "In our tests on 44 magnetic insulators of 3d metals, HSE06 missed the measured gap, mostly an edge of absorption, by 0.7 eV on average, and was usually too wide."}, "notes": ["The least direct gap is taken within one spin.", "HSE06's band edges were sought on its k-mesh, at points where the ground state's bands lie at or near their edges, and where its own levels pointed to a narrower gap. So a place that symmetry doesn't fix is usually taken from those bands, and is only rough.", "Excitations within a partly filled d shell can absorb light far below this gap.", "That is with the moments along c, and is only an estimate, since a magnet's band edges may be other states in the two methods.", "Coordinates of k are in the reciprocal axes of the conventional cell.", "The remaining notes are on the crystal's structure and ground state.", "r²SCAN+U can choose the wrong magnetic order, or give one to a crystal that really has none."], "caution": "The crystal's structure or ground state is in some doubt; see the notes after the results.", "structure": {"cell": {"a": 5.19, "c": 7.604}, "sites": [["Tl", "1a", 0, 0, 0], ["Cr", "1b", 0, 0, 0.5], ["Cr", "2d", "1/3", "2/3", 0.2801], ["O", "2d", "1/3", "2/3", 0.069], ["O", "6g", 0.0758, 0.3324, 0.3475]], "relaxed_in": "r²SCAN+U (U = 1 eV on Cr)", "starting_structure": "a calculated one from the Alexandria database"}, "values": {"band_gap_eV": 3.04, "gap_type": "between opposite spins", "valence_top_at": "M", "conduction_bottom_at": "Γ", "least_direct_gap_eV": 3.17, "least_direct_gap_at": "near k = (0.42, −0.13, 0.17)", "band_gap_with_spin_orbit_eV": 3.04, "sizes_of_the_largest_moments_within_atomic_spheres_μB": {"Cr": 2.37}}, "ground_state": {"method": "r²SCAN+U", "program": "dft", "energy_above_hull_meV_per_atom": 7, "band_gap_eV": 1.85, "band_gap_with_spin_orbit_eV": 1.85, "magnetic_order": "ferromagnetic", "kind_of_order_is_decided_in_this_method": false}, "notes_on_the_results": {"notes": ["The valence top is in the majority spin, and the conduction bottom in the other.", "Spin–orbit coupling doesn't change the gap in r²SCAN+U on this structure, and so is taken not to change HSE06's.", "The remaining notes are on the crystal's structure and ground state.", "The crystal lies 7 meV per atom above another structure of this formula, one from the Materials Project in space group C2/m.", "The magnetic order is undecided, since the lowest states are too close to rank with confidence."]}, "run_times": {"this_property": ["HSE06 single point with band energies (12 atoms, 48 k-points, bands at 4 k-points, spin-polarised): 38 s on 16 vCPUs (Intel Xeon)."]}}